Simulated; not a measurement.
{"material": "amorphous SiO₂/largely crystalline HfO₂ with an oxide layer of 50% Ga and 50% Ta", "family": "dipole layers between amorphous silica and largely crystalline hafnia", "design": {"dopant": "Ta", "codopant": "Ga", "share": 50}, "added_cations_1e14_per_cm2": {"Ga": 3.63, "Ta": 3.63}, "method": "Learned potentials made this structure. NEP89 quenched the two films, and PET-MAD relaxed them, and then, with every mass set to 25 u, melted the middle of the stack at 5000 K, held it at 3200 K for 4.5 ps, cooled it to 1400 K in 9 ps and then to 100 K, and relaxed it. r²SCAN at 500 eV (PAW, Γ point, dipole correction) then relaxed it for up to 12 steps, towards 0.12 eV/Å. Atoms tagged 0 stayed where the potentials put them, and those tagged 2 moved as one body. The undoped stacks' and crystalline oxides' values were calculated beforehand in the DFT code, with the same PAW files. A threshold shift is the vacuum step of a blank, which is the same stack with a layer of HfO₂, less this stack's.", "check_against_measurements": "This method missed its check: for six elements, differences between mean shifts were 0.32 V off, where 0.25 was allowed and predicting no change gives 0.44. That supports a large change's direction, and not its size. The other quantities are unchecked. No measured shift was compared for Ga.", "limits": "There is no silicon channel, gate metal or fixed charge, and the layer was put at the interface by hand. The potentials have no explicit long-range electrostatics. PET-MAD's energies favour large dipoles more than r²SCAN's do, so it probably exaggerates differences between layers. The slab's free faces can set its gap. The melt's height is fixed by an assumed volume for each oxide, which the added thickness mostly repeats.", "note": "This is one small glass. Its step scatters from glass to glass by 0.6 to 1.2 V, depending on the layer, so only the mean of many is a prediction. A state's shares are as the DFT code divides it among the atoms, and another division would give other shares.", "zero_of_the_shifts": "The blank only adds HfO₂ to HfO₂, which should shift nothing, yet its vacuum step lies 0.26 ± 0.05 V from that of the stack with no layer, for an unknown cause. So the zero of these shifts is unsure by about that much, and those from the blank were mostly more negative than the measured ones.", "threshold_shift_of_all_cells_V": {"mean": 0.022, "standard_error": 0.058, "cells": 127, "mean_from_the_stack_with_no_layer": 0.29}, "r2SCAN": {"vacuum_step_hafnia_less_silica_eV": -0.236, "slab_gap_eV": 3.098, "highest_filled_state_shares": {"O": 0.96, "Si": 0.0, "Hf": 0.04, "Ta": 0.0, "Ga": 0.0}, "lowest_empty_state_shares": {"O": 0.33, "Si": 0.01, "Hf": 0.03, "Ta": 0.62, "Ga": 0.01}, "threshold_shift_V": -0.935, "largest_force_left_eV_per_angstrom": 0.063, "dopants": {"Ga": {"effective_coordination_number": 4.14, "oxygen_bond_angstrom": 1.883, "share_of_its_oxygens_on_Si": 0.33, "share_of_its_oxygens_on_Hf": 0.4}, "Ta": {"effective_coordination_number": 4.94, "oxygen_bond_angstrom": 1.941, "share_of_its_oxygens_on_Si": 0.29, "share_of_its_oxygens_on_Hf": 0.48}}, "Si_O_Si_bridges": 42, "oxygens_on_one_Si": 12, "O_O_bonds": 0}, "structure_from_the_learned_potentials": {"cell_angstrom": [10.5, 10.5, 29.0], "elements": "O O O O O Si Si O O O O O O O Si O O Si O O O Si Si Si Si O O Si O O O Si O Si O O O O O O O Si O O O Si O Si O O Si Si O O Si O Si O O Si Si O O O Si O Si O O Si O Si Hf Hf Hf Hf Hf O O O O Hf O O Hf O Hf Hf Hf O O O O Hf O Hf O O O O O O O O O O O O O O O Hf Hf O Hf O Hf O O O Hf O Hf O O O O Hf O Hf O Hf Hf Hf O O O O O O O O O Hf O Ta O O O Ga Ta O O Ga O Ta O O O O O O O Ga O Ta O Ga", "tags": "111011110011111000011110100010110000011011011000010000010010110001100001212121212122212122111222111222212211211212212212111122111111212212212211111111111111111111111111", "positions_angstrom": [[2.936, 7.92, 15.442], [2.13, 7.489, 10.267], [2.363, 4.899, 10.012], [6.349, 4.383, 5.728], [6.82, 9.212, 8.808], [2.869, 6.204, 10.891], [3.031, 9.456, 16.048], [4.47, 6.536, 11.008], [3.03, 7.819, 6.08], [0.044, 4.913, 8.458], [0.279, 10.408, 10.332], [8.176, 2.678, 12.085], [6.601, 8.587, 11.198], [6.618, 2.775, 9.877], [3.332, 9.899, 12.071], [4.617, 9.996, 6.248], [5.6, 1.878, 5.734], [1.66, 4.864, 8.514], [2.139, 3.711, 7.482], [5.032, 1.514, 18.536], [6.851, 6.195, 12.09], [7.954, 2.19, 10.568], [2.476, 8.798, 9.394], [7.954, 4.515, 5.992], [6.055, 7.025, 10.974], [3.749, 8.804, 8.429], [10.024, 2.492, 7.414], [2.183, 3.877, 5.861], [7.841, 0.535, 10.541], [4.959, 3.397, 7.807], [1.9, 0.016, 12.725], [9.465, 2.624, 13.102], [3.728, 3.622, 5.431], [8.817, 10.15, 6.128], [9.662, 0.844, 5.396], [1.021, 2.878, 5.266], [1.15, 9.013, 8.426], [4.315, 0.708, 12.294], [6.504, 6.627, 9.456], [2.187, 6.271, 7.919], [10.355, 1.401, 12.503], [4.103, 2.262, 11.678], [5.723, 0.973, 8.206], [9.062, 8.758, 9.852], [2.974, 9.87, 10.501], [6.803, 7.678, 8.279], [1.872, 5.429, 5.453], [10.202, 9.527, 8.91], [5.679, 7.827, 7.11], [2.666, 2.589, 12.43], [5.149, 3.364, 6.179], [10.038, 2.383, 5.786], [9.385, 9.998, 7.629], [8.171, 4.303, 7.607], [5.798, 0.552, 6.624], [4.12, 2.211, 10.058], [9.48, 3.697, 8.355], [8.848, 3.365, 5.246], [10.143, 9.283, 12.805], [4.233, 8.568, 6.915], [7.598, 9.456, 10.2], [9.16, 2.922, 9.736], [7.244, 10.468, 6.245], [8.555, 5.945, 5.475], [9.135, 7.288, 6.195], [5.139, 3.322, 12.277], [5.344, 2.345, 8.985], [8.223, 7.359, 7.554], [0.26, 7.228, 6.372], [1.817, 6.752, 6.408], [8.934, 8.699, 5.393], [0.319, 10.471, 11.978], [0.901, 1.395, 23.318], [3.838, 5.049, 19.309], [3.495, 3.145, 22.233], [3.046, 1.492, 19.254], [8.744, 6.645, 22.21], [6.19, 7.601, 18.308], [2.379, 4.894, 21.938], [7.625, 6.463, 15.73], [7.624, 4.896, 21.925], [1.126, 3.133, 17.147], [4.866, 3.149, 23.707], [7.308, 10.139, 23.743], [6.16, 1.393, 23.329], [8.492, 10.306, 20.13], [3.496, 6.647, 22.23], [8.407, 1.328, 16.22], [8.742, 10.145, 22.209], [2.052, 3.143, 23.754], [9.289, 10.045, 15.911], [3.622, 6.865, 20.021], [1.492, 9.907, 16.259], [6.161, 4.895, 23.327], [10.11, 3.145, 23.685], [0.905, 4.892, 23.32], [0.284, 5.186, 16.791], [6.481, 3.084, 20.296], [5.581, 3.998, 16.246], [4.905, 1.401, 21.748], [4.906, 8.395, 21.746], [7.309, 6.645, 23.741], [2.051, 6.645, 23.747], [3.365, 10.15, 20.03], [7.625, 8.394, 21.922], [10.153, 1.398, 21.728], [5.707, 4.958, 18.797], [9.01, 3.22, 20.052], [10.153, 8.399, 21.73], [3.551, 0.15, 15.057], [9.862, 2.283, 17.326], [6.162, 8.392, 23.325], [5.458, 4.172, 14.052], [7.309, 3.146, 23.743], [0.904, 8.396, 23.318], [8.113, 6.578, 20.174], [3.494, 10.148, 22.23], [4.865, 10.148, 23.702], [3.869, 9.375, 17.426], [2.05, 10.146, 23.751], [4.447, 8.606, 19.192], [7.996, 5.193, 17.797], [6.586, 1.201, 19.861], [6.064, 9.66, 19.717], [10.112, 6.646, 23.684], [4.865, 6.647, 23.706], [3.489, 3.221, 20.107], [7.725, 8.386, 19.48], [9.703, 6.351, 13.404], [6.118, 5.909, 17.03], [3.982, 6.276, 17.304], [7.574, 4.62, 19.701], [8.742, 3.146, 22.21], [9.748, 1.456, 19.353], [2.377, 1.397, 21.935], [10.153, 4.893, 21.732], [1.365, 2.382, 15.181], [2.38, 8.399, 21.937], [4.903, 4.9, 21.747], [1.146, 2.227, 19.062], [10.109, 10.151, 23.684], [7.624, 1.394, 21.932], [0.094, 10.238, 18.591], [4.932, 2.114, 16.577], [2.014, 5.667, 14.862], [0.075, 9.036, 17.212], [7.849, 1.348, 18.295], [3.737, 8.55, 12.791], [8.937, 2.229, 14.573], [3.401, 7.033, 13.817], [2.104, 6.261, 16.708], [2.93, 2.048, 17.277], [6.469, 1.19, 15.875], [9.399, 8.814, 14.397], [2.326, 4.675, 17.953], [7.882, 6.372, 13.71], [7.346, 4.524, 14.063], [9.067, 7.944, 17.996], [10.211, 7.662, 15.679], [2.311, 6.045, 12.442], [10.486, 3.854, 13.063], [7.75, 8.246, 13.878], [1.387, 7.644, 17.752], [9.218, 6.308, 16.828], [4.075, 2.643, 14.702], [2.597, 1.618, 14.086], [4.858, 6.02, 14.254], [0.783, 5.385, 13.465]]}, "structure_after_r2SCAN": {"cell_angstrom": [10.5, 10.5, 29.0], "elements": "O O O O O Si Si O O O O O O O Si O O Si O O O Si Si Si Si O O Si O O O Si O Si O O O O O O O Si O O O Si O Si O O Si Si O O Si O Si O O Si Si O O O Si O Si O O Si O Si Hf Hf Hf Hf Hf O O O O Hf O O Hf O Hf Hf Hf O O O O Hf O Hf O O O O O O O O O O O O O O O Hf Hf O Hf O Hf O O O Hf O Hf O O O O Hf O Hf O Hf Hf Hf O O O O O O O O O Hf O Ta O O O Ga Ta O O Ga O Ta O O O O O O O Ga O Ta O Ga", "tags": "111011110011111000011110100010110000011011011000010000010010110001100001212121212122212122111222111222212211211212212212111122111111212212212211111111111111111111111111", "positions_angstrom": [[2.587, 8.06, 15.232], [2.062, 7.504, 10.248], [2.344, 4.901, 10.007], [6.349, 4.383, 5.728], [6.839, 9.212, 8.778], [2.814, 6.225, 10.864], [2.644, 9.592, 15.858], [4.396, 6.59, 10.923], [3.03, 7.819, 6.08], [0.044, 4.913, 8.458], [0.216, 10.483, 10.288], [8.138, 2.597, 12.031], [6.558, 8.583, 11.138], [6.566, 2.763, 9.88], [3.3, 9.94, 12.033], [4.617, 9.996, 6.248], [5.6, 1.878, 5.734], [1.66, 4.864, 8.514], [2.139, 3.711, 7.482], [4.622, 1.551, 18.27], [6.693, 6.147, 12.025], [7.915, 2.164, 10.513], [2.469, 8.8, 9.382], [7.954, 4.515, 5.992], [5.98, 7.041, 10.918], [3.749, 8.804, 8.429], [10.024, 2.492, 7.414], [2.183, 3.877, 5.861], [7.83, 0.516, 10.486], [4.959, 3.397, 7.807], [1.817, -0.058, 12.652], [9.411, 2.659, 13.041], [3.728, 3.622, 5.431], [8.817, 10.15, 6.128], [9.662, 0.844, 5.396], [1.021, 2.878, 5.266], [1.15, 9.013, 8.426], [4.246, 0.759, 12.225], [6.476, 6.616, 9.425], [2.187, 6.271, 7.919], [10.432, 1.422, 12.615], [3.959, 2.28, 11.597], [5.723, 0.973, 8.206], [9.07, 8.738, 9.845], [2.935, 9.893, 10.464], [6.803, 7.678, 8.279], [1.872, 5.429, 5.453], [10.202, 9.527, 8.91], [5.679, 7.827, 7.11], [2.446, 2.549, 12.184], [5.149, 3.364, 6.179], [10.038, 2.383, 5.786], [9.385, 9.998, 7.629], [8.171, 4.303, 7.607], [5.798, 0.552, 6.624], [4.042, 2.196, 9.978], [9.48, 3.697, 8.355], [8.848, 3.365, 5.246], [9.967, 9.336, 12.692], [4.233, 8.568, 6.915], [7.602, 9.437, 10.179], [9.128, 2.907, 9.712], [7.244, 10.468, 6.245], [8.555, 5.945, 5.475], [9.135, 7.288, 6.195], [4.919, 3.411, 12.188], [5.306, 2.335, 8.975], [8.223, 7.359, 7.554], [0.26, 7.228, 6.372], [1.817, 6.752, 6.408], [8.934, 8.699, 5.393], [0.256, 10.487, 11.933], [0.46, 1.487, 23.051], [3.479, 5.12, 19.137], [3.055, 3.237, 21.966], [2.632, 1.565, 19.024], [8.303, 6.737, 21.943], [5.798, 7.72, 18.047], [1.938, 4.986, 21.671], [7.296, 6.63, 15.569], [7.183, 4.988, 21.659], [0.738, 3.254, 16.982], [4.425, 3.241, 23.44], [6.868, 10.231, 23.476], [5.72, 1.485, 23.063], [8.104, 10.392, 19.858], [3.056, 6.739, 21.964], [8.04, 1.398, 16.015], [8.301, 10.237, 21.942], [1.612, 3.234, 23.488], [8.922, 10.104, 15.75], [3.21, 6.95, 19.786], [1.086, 10.022, 15.96], [5.72, 4.987, 23.06], [9.67, 3.236, 23.418], [0.464, 4.984, 23.053], [-0.09, 5.306, 16.674], [6.025, 3.187, 19.989], [5.179, 4.011, 16.107], [4.465, 1.493, 21.481], [4.465, 8.487, 21.48], [6.869, 6.737, 23.474], [1.61, 6.737, 23.48], [2.944, 10.22, 19.797], [7.184, 8.486, 21.656], [9.712, 1.49, 21.462], [5.328, 5.146, 18.575], [8.555, 3.274, 19.8], [9.713, 8.491, 21.463], [3.246, 0.352, 14.974], [9.499, 2.348, 17.133], [5.721, 8.484, 23.058], [5.228, 4.222, 13.992], [6.868, 3.238, 23.476], [0.464, 8.488, 23.051], [7.71, 6.678, 19.904], [3.053, 10.24, 21.963], [4.424, 10.24, 23.435], [3.46, 9.513, 17.238], [1.609, 10.238, 23.484], [4.041, 8.69, 18.992], [7.604, 5.269, 17.548], [6.174, 1.304, 19.595], [5.655, 9.763, 19.491], [9.671, 6.738, 23.418], [4.424, 6.738, 23.44], [3.105, 3.282, 19.858], [7.306, 8.493, 19.25], [9.54, 6.339, 13.296], [5.694, 6.028, 16.774], [3.592, 6.391, 17.1], [7.155, 4.72, 19.445], [8.301, 3.238, 21.943], [9.366, 1.551, 19.13], [1.937, 1.489, 21.668], [9.712, 4.985, 21.465], [1.014, 2.601, 14.99], [1.939, 8.491, 21.67], [4.463, 4.992, 21.48], [0.751, 2.355, 18.891], [9.668, 10.243, 23.417], [7.184, 1.486, 21.665], [-0.166, 10.344, 18.443], [4.502, 2.086, 16.313], [1.761, 5.683, 14.781], [-0.25, 9.141, 17.077], [7.446, 1.405, 18.025], [3.756, 8.597, 12.732], [8.807, 2.345, 14.481], [3.274, 7.133, 13.769], [1.715, 6.363, 16.569], [2.501, 2.146, 17.072], [6.128, 1.366, 15.532], [9.176, 8.88, 14.27], [1.96, 4.786, 17.786], [7.722, 6.391, 13.629], [7.119, 4.559, 14.035], [8.712, 8.076, 17.798], [9.953, 7.711, 15.545], [2.247, 6.093, 12.405], [10.377, 3.909, 12.804], [7.588, 8.266, 13.639], [1.071, 7.813, 17.613], [8.85, 6.413, 16.69], [3.661, 2.781, 14.483], [2.192, 1.735, 13.908], [4.698, 6.106, 14.314], [0.63, 5.42, 13.346]]}, "run_times": ["melt and quench of 2 cells with the learned potential PET-MAD, 64 runs (168 atoms): 1,980 to 5,431 s each on 4 vCPUs (AMD EPYC, Intel Xeon).", "r²SCAN relaxation, 128 runs (168 atoms): 87 to 1,129 s each on 16 vCPUs (AMD EPYC, Intel Xeon).", "HSE06 single point, 4 runs (168 atoms): 411 to 964 s each on 16 vCPUs (AMD EPYC, Intel Xeon)."]}